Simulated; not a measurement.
{"formula": "RhZn5", "space_group": "Cmmm", "property": "plasma frequency and Fermi velocity", "method": {"name": "r²SCAN", "program": "The DFT code and BoltzTraP2 26.3.1", "known_error": "In our tests on 28 metals, its plasma frequencies missed the measured ones by 13% in the median and were mostly too high, most of all in the magnets Fe and FeSn, at 1.7 and 2.6 times the measured."}, "notes": ["BoltzTraP2 interpolated the bands from 2717 irreducible k-points. The sums over the Fermi surface are at 300 K, without spin–orbit coupling. The plasma frequency is Drude's, unscreened. All electrons are taken to have one mean free path λ, which isn't calculated. Correlations that make electrons heavier are left out."], "structure": {"cell": {"a": 3.778, "b": 11.633, "c": 3.723}, "sites": [["Rh", "2a", 0, 0, 0], ["Zn", "2c", 0.5, 0, 0.5], ["Zn", "4i", 0, 0.3362, 0], ["Zn", "4j", 0, 0.1656, 0.5]], "relaxed_in": "r²SCAN", "starting_structure": "a calculated one from the Alexandria database"}, "values": {"plasma_frequency_eV": 6.63, "rms_fermi_velocity_1e5_m_per_s": 9.16, "resistivity_times_mean_free_path_1e-16_ohm_m2": 10.5, "lowest_plasma_frequency_eV": 5.83, "highest_plasma_frequency_eV": 7.73, "resistivity_times_mean_free_path_along_best_axis_1e-16_ohm_m2": 7.95, "resistivity_times_mean_free_path_along_worst_axis_1e-16_ohm_m2": 13.1}, "ground_state": {"method": "r²SCAN", "program": "dft", "energy_above_hull_meV_per_atom": 39, "magnetic_order": "none"}, "notes_on_the_results": {"notes": ["The plasma frequency is 7.73 eV along a, 6.18 along c and 5.83 along b, with a root mean square of 6.63. On their own k-mesh, these sums have 0.27 states per eV and atom at the Fermi level.", "The resistivity times λ is 7.95 × 10⁻¹⁶ Ω m² along a, 12.0 along c and 13.1 along b, with a harmonic mean of 10.5.", "The remaining notes are on the crystal's structure and ground state.", "Another structure of this formula, one from Alexandria in space group Immm, lies 9 meV per atom below the crystal."]}, "run_times": {"this_property": ["r²SCAN single point with band energies, 4 runs (6 atoms, 576 k-points): from 13 s (bands at 156 k-points) to 36 s (bands at 320 k-points) on 4 vCPUs, summing to 93 s.", "r²SCAN single point with band energies, 3 runs (6 atoms, 576 k-points): from 6 s (bands at 399 k-points) to 21 s (bands at 2,717 k-points) on 16 vCPUs (AMD EPYC), summing to 39 s.", "BoltzTraP2, band interpolation and Boltzmann transport, 4 runs (6 atoms): from 10 s (3 bands, 156 irreducible k-points) to 47 s (4 bands, 2,717 irreducible k-points) on 4 vCPUs (Intel Xeon), summing to 84 s.", "Together these used 22 vCPU-minutes."]}}